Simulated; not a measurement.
{"formula": "PdAg5Zn6", "space_group": "Immm", "property": "electric field gradients and quadrupole couplings", "method": {"name": "r²SCAN", "program": "our DFT code", "known_error": "In our tests on 74 crystals, 83 quadrupole couplings of various elements lay typically 10% from the measured ones, and within 25% four times in five, though small ones can be far off."}, "notes": ["The gradients are for atoms at rest. Vzz is the tensor's principal value of largest size. A coupling is the size of eQVzz/h, for the isotope's tabulated quadrupole moment Q (Stone, IAEA, INDC(NDS)-0833, 2021). A site's number counts its element's sites in the structure's order.", "The gradient at Pd is what is left of large parts that cancel. In our repeats of gradients over 0.3 × 10²¹ V/m² that passed our other checks, our DFT code's and VASP's sizes differed by over a quarter at 3 of 36 sites of Pd and 12 of 55 of Pt."], "caution": "Some of these results are doubtful; see the notes after them.", "values": {"sites": {"Pd": {"Vzz_1e21_V_per_m2": 0.74, "asymmetry": 0.96, "isotope": "105Pd", "quadrupole_coupling_size_MHz": 11.8, "highest_NQR_line_MHz": 3.15}, "Ag1": {"Vzz_1e21_V_per_m2": -2.56, "asymmetry": 0.22}, "Ag2": {"Vzz_1e21_V_per_m2": null}, "Ag3": {"Vzz_1e21_V_per_m2": 0.91, "asymmetry": 0.21}, "Zn1": {"Vzz_1e21_V_per_m2": -1.75, "asymmetry": 0.79, "Vzz_axis": "along a", "isotope": "67Zn", "quadrupole_coupling_size_MHz": 5.17, "highest_NQR_line_MHz": 1.42}, "Zn2": {"Vzz_1e21_V_per_m2": -1.57, "asymmetry": 0.01, "Vzz_axis": "along its bonds to Ag and Pd", "isotope": "67Zn", "quadrupole_coupling_size_MHz": 4.64, "highest_NQR_line_MHz": 1.39}}}, "structure": {"cell": {"a": 4.422, "b": 6.225, "c": 13.291}, "sites": [["Pd", "2a", 0, 0, 0], ["Ag", "2d", 0.5, 0, 0.5], ["Ag", "4i", 0, 0, 0.3346], ["Ag", "4j", 0.5, 0, 0.1741], ["Zn", "4h", 0, 0.2661, 0.5], ["Zn", "8l", 0, 0.2422, 0.1611]], "relaxed_in": "r²SCAN", "starting_structure": "a calculated one from the Alexandria database"}, "ground_state": {"method": "r²SCAN", "program": "our DFT code", "energy_above_hull_meV_per_atom": 26, "magnetic_order": "none"}, "notes_on_the_results": {"notes": ["In 10²¹ V/m², Vzz comes out as −0.53 (asymmetry 0.07) at Ag2. That isn't given as a value, since it changes much with the k-points.", "At Pd, Ag1 and Ag3, a coarser mesh of k-points may change the gradient by up to a quarter, or by 0.04 × 10²¹ V/m² where it is small.", "Where the asymmetry is near 1, Vzz's sign and axis say little.", "The remaining notes are on the crystal's structure and ground state.", "The crystal's relaxation moved far from the starting structure."]}, "run_times": {"this_property": ["Our DFT code, r²SCAN single point with electric field gradients (12 atoms, 1,080 k-points): 20 s on 16 vCPUs (AMD EPYC).", "Our DFT code, r²SCAN single point with electric field gradients (12 atoms, 480 k-points): 29 s on 4 vCPUs (AMD EPYC).", "Together these used 7.3 vCPU-minutes."]}}